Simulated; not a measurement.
{"formula": "CmOI", "space_group": "P4/nmm", "property": "band gap", "method": {"name": "HSE06, without phonons or spin–orbit coupling, but for the values that name the coupling", "program": "dft", "known_error": "We have no test on such magnets, and in our tests on four magnetic dioxides of actinides HSE06 missed the measured gap by 0.3 eV on average."}, "notes": ["HSE06's band edges were sought on its k-mesh, at points where the ground state's bands lie at or near their edges, and where its own levels pointed to a narrower gap. So a place that symmetry doesn't fix is usually taken from those bands, and is only rough.", "That is with the moments along c, and is only an estimate, since a magnet's band edges may be other states in the two methods.", "Coordinates of k are in the reciprocal axes of the conventional cell.", "The remaining notes are on the crystal's structure and ground state.", "Nearly all the compounds of Cm from which the hull is built are copies of like elements' compounds, so a missing competing phase is likelier than usual.", "r²SCAN+rVV10 can choose the wrong magnetic order, or give one to a crystal that really has none."], "values": {"band_gap_eV": 4.43, "gap_type": "indirect", "valence_top_at": "near k = (0.33, 0, 0)", "conduction_bottom_at": "Γ", "least_direct_gap_eV": 4.48, "least_direct_gap_at": "Γ", "band_gap_with_spin_orbit_eV": 4.14}, "structure": {"origin_choice": 2, "cell": {"a": 4.008, "c": 9.194}, "sites": [["Cm", "2c", 0.25, 0.25, 0.1271], ["O", "2a", 0.75, 0.25, 0], ["I", "2c", 0.25, 0.25, 0.6713]], "relaxed_in": "r²SCAN+rVV10", "starting_structure": "a guess, made by putting other elements into another crystal's structure, with its cell estimated from like compounds, by learned potentials and a fit to DFT's volumes"}, "ground_state": {"method": "r²SCAN+rVV10", "program": "dft", "energy_above_hull_meV_per_atom": 0, "band_gap_eV": 3.44, "band_gap_with_spin_orbit_eV": 3.15, "magnetic_order": "antiferromagnetic"}, "notes_on_the_results": {"notes": ["The gap with spin–orbit coupling is HSE06's, less the 0.29 eV that the coupling takes from the gap in r²SCAN+rVV10 on this structure."]}, "run_times": {"this_property": ["HSE06 single point with band energies (6 atoms, 36 k-points, bands at 6 k-points, spin-polarised): 85 s on 16 vCPUs (Intel Xeon)."]}}